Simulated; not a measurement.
{"formula": "TbHg3", "space_group": "P6_3/mmc", "property": "plasma frequency and Fermi velocity", "method": {"name": "r²SCAN", "program": "Our DFT code and BoltzTraP2 26.3.1", "known_error": "In our tests on 28 metals, its plasma frequencies missed the measured ones by 13% in the median and were mostly too high, most of all in the magnets Fe and FeSn, at 1.7 and 2.6 times the measured."}, "notes": ["BoltzTraP2 interpolated the bands from 240 irreducible k-points. The sums over the Fermi surface are at 300 K, without spin–orbit coupling. The plasma frequency is Drude's, unscreened. All electrons are taken to have one mean free path λ, which isn't calculated. Correlations that make electrons heavier are left out.", "The remaining notes are on the crystal's structure and ground state.", "Tb is calculated as trivalent, with its 4f electrons held in the core, so their moment and levels are left out. Its PAW file is pslibrary's, regenerated with an added f projector that was set by agreement with VASP.", "The ground state's values with spin–orbit coupling are our DFT code's without it, plus the changes that VASP finds in r²SCAN, since our DFT code can't add it with our PAW files that hold 4f electrons in the core."], "values": {"plasma_frequency_eV": 5.01, "rms_fermi_velocity_1e5_m_per_s": 7.07, "resistivity_times_mean_free_path_1e-16_ohm_m2": 14.5, "lowest_plasma_frequency_eV": 4.82, "highest_plasma_frequency_eV": 5.1, "resistivity_times_mean_free_path_along_best_axis_1e-16_ohm_m2": 14.1, "resistivity_times_mean_free_path_along_worst_axis_1e-16_ohm_m2": 15.5}, "structure": {"cell": {"a": 6.611, "c": 4.935}, "sites": [["Tb", "2c", "1/3", "2/3", 0.25], ["Hg", "6h", 0.8344, 0.6688, 0.25]], "relaxed_in": "r²SCAN", "starting_structure": "a calculated one from the Materials Project"}, "ground_state": {"method": "r²SCAN", "program": "our DFT code", "energy_above_hull_meV_per_atom": 0, "magnetic_order_without_4f_moments": "none"}, "notes_on_the_results": {"notes": ["The plasma frequency is 5.10 eV in the ab plane and 4.82 along c, with a root mean square of 5.01. On their own k-mesh, these sums have 0.45 states per eV and atom at the Fermi level.", "The resistivity times λ is 14.1 × 10⁻¹⁶ Ω m² in the ab plane and 15.5 along c, with a harmonic mean of 14.5."]}, "run_times": {"this_property": ["Our DFT code, r²SCAN single point with band energies, 2 runs (8 atoms, 288 k-points): 13 s (bands at 48 k-points) and 17 s (bands at 98 k-points) on 4 vCPUs (AMD EPYC).", "Our DFT code, r²SCAN single point with band energies, 3 runs (8 atoms, 288 k-points): from 8 s (bands at 240 k-points) to 17 s (bands at 320 k-points) on 16 vCPUs (AMD EPYC), summing to 41 s.", "BoltzTraP2, band interpolation and Boltzmann transport, 3 runs (8 atoms): from 9 s (6 bands, 48 irreducible k-points) to 14 s (6 bands, 240 irreducible k-points) on 4 vCPUs (AMD EPYC), summing to 32 s.", "Together these used 15 vCPU-minutes."]}}